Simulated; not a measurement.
{"formula": "YBi3Te6", "space_group": "P2_1/m", "property": "refractive index and optical absorption", "method": {"name": "r²SCAN+rVV10 by independent particles, moved to HSE06's gap, without excitons, local fields, phonons or spin–orbit coupling", "program": "dft", "known_error": "In our test on PbTe, whose gap spin–orbit coupling nearly closes, this method falsely made it a solar cell of 28% efficiency."}, "notes": ["If p, d or f levels of Bi and Te form a band edge, spin–orbit coupling mixes them, which can brighten a weak or forbidden transition, though not one that parity forbids, and can shrink the spread between polarisations.", "The onsets share the error of HSE06's gap. In our tests on 56 compounds of Tl, Pb or Bi, HSE06 without spin–orbit coupling missed the measured gap by 0.5 eV on average, and was usually too wide.", "Coordinates of k are in the reciprocal axes of the conventional cell.", "The remaining notes are on the crystal's structure and ground state.", "Without spin–orbit coupling, the gap in r²SCAN+rVV10 of a compound of Pb, Bi or Po can be far wider than the real one, as it is in PbTe and Bi₂Te₃.", "With spin–orbit coupling a gap in r²SCAN+rVV10 is usually too narrow, so it needn't be nearer the real one than the gap without."], "caution": "Some of these results are doubtful; see the notes after them.", "values": {"refractive_index_at_long_wavelengths": 4.09, "electronic_permittivity": 16.7, "refractive_index_at_589_nm": 5.56, "refractive_index_at_589_nm_by_polarisation": {"at 55° from c": 5.1, "along b": 5.23, "at 35° from a": 6.28}, "birefringence_at_long_wavelengths": 0.326, "birefringence_at_589_nm": 1.175, "abbe_number": null, "onset_of_direct_absorption_at_1_per_μm_eV": 1.18, "onset_above_band_gap_eV": 0.18, "onset_of_direct_absorption_at_10_per_μm_eV": 1.7, "direct_absorption_at_589_nm_per_μm": 43, "efficiency_of_an_ideal_solar_cell_0.5_μm_thick_by_direct_absorption_percent": 26.3}, "structure": {"cell": {"a": 13.049, "b": 4.325, "c": 13.009, "beta": 109.9}, "sites": [["Y", "2e", 0.1917, 0.25, 0.042], ["Bi", "2e", 0.3407, 0.25, 0.4443], ["Bi", "2e", 0.599, 0.25, 0.1459], ["Bi", "2e", 0.9645, 0.25, 0.6958], ["Te", "2e", 0.1218, 0.25, 0.4776], ["Te", "2e", 0.2359, 0.25, 0.8075], ["Te", "2e", 0.5668, 0.25, 0.3891], ["Te", "2e", 0.6109, 0.25, 0.9208], ["Te", "2e", 0.7658, 0.25, 0.758], ["Te", "2e", 0.9691, 0.25, 0.1015]], "relaxed_in": "r²SCAN+rVV10", "starting_structure": "a calculated one from the Alexandria database"}, "ground_state": {"method": "r²SCAN+rVV10", "program": "dft", "energy_above_hull_meV_per_atom": 45, "magnetic_order": "none"}, "notes_on_the_results": {"notes": ["Spin–orbit coupling takes much of HSE06's gap, so this spectrum, which lacks it, may be far from the real one.", "Every transition is moved up by 0.20 eV, which makes the least direct gap 1.07 eV, as in HSE06. The band gap in HSE06 is 1.01 eV, and without phonons nothing is absorbed between the two.", "The transition across r²SCAN+rVV10's least direct gap, at a point near k = (0.06, 0, −0.44), is weak: its Kane energy 2|p|²/m is 0.04 eV, as a mean over polarisations. The first transition at that point whose mean Kane energy is 1 eV or more lies 0.55 eV higher.", "Some polarisation reaches 1 per μm at 1.15 eV, and at 1.38 eV all of them do, a spread of 0.24 eV. The first polarisation lies along b and the last nearly perpendicular to the ab plane, 90° apart. In between, the strongest absorption falls back to 1.6 per μm, at 1.24 eV.", "Up to 8 eV, the mean ε₂, smoothed by 0.1 eV, has a peak of 27 at 2.4 eV.", "Light of 589 nm lies above the direct gap, so the index there is the real part of a complex one, which we haven't tested and which can change fast with the wavelength. The mean index doesn't rise from 656 nm to 486, where it is 5.63 and 4.61, so it has no Abbe number.", "Sunlight (AM1.5G) offers 47.9 mA/cm² above the band gap of 1.01 eV, of which a film 500 nm thick on a mirror, with no reflection at its front, absorbs 40.1 by direct transitions. With only the radiative loss of a perfect absorber with that gap, a film's efficiency would be 26.3%.", "Spin–orbit coupling, which is left out, narrows the least direct gap by 0.72 eV, and may move the onsets by as much. A solar cell's efficiency could be far from this one.", "Spin–orbit coupling may invert these bands, which would make this spectrum's edge false."]}, "run_times": {"this_property": ["HSE06 single point with band energies (20 atoms, 18 k-points, bands at 10 k-points): 47 s on 32 vCPUs (AMD EPYC).", "r²SCAN+rVV10 single point with independent-particle optics (20 atoms, 48 k-points, 280 bands, k·p interpolation between the k-points): 75 s on 16 vCPUs (AMD EPYC).", "r²SCAN+rVV10 single point with independent-particle optics (20 atoms, 48 k-points, 1 k-point for the optics, 44 empty bands): 31 s on 16 vCPUs (AMD EPYC).", "Together these used 53 vCPU-minutes."]}}